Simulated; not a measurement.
{"formula": "Sc4NS3", "space_group": "Cmmm", "property": "plasma frequency and Fermi velocity", "method": {"name": "r²SCAN", "program": "The DFT code and BoltzTraP2 26.3.1", "known_error": "In our tests on 28 metals, its plasma frequencies missed the measured ones by 13% in the median and were mostly too high, most of all in the magnets Fe and FeSn, at 1.7 and 2.6 times the measured."}, "notes": ["BoltzTraP2 interpolated the bands from 686 irreducible k-points. The sums over the Fermi surface are at 300 K, without spin–orbit coupling. The plasma frequency is Drude's, unscreened. All electrons are taken to have one mean free path λ, which isn't calculated. Correlations that make electrons heavier are left out."], "structure": {"cell": {"a": 7.242, "b": 10.123, "c": 3.519}, "sites": [["Sc", "4g", 0.288, 0, 0], ["Sc", "4j", 0, 0.2765, 0.5], ["N", "2c", 0.5, 0, 0.5], ["S", "2d", 0, 0, 0.5], ["S", "4e", 0.25, 0.25, 0]], "relaxed_in": "r²SCAN", "starting_structure": "a calculated one from the Alexandria database"}, "values": {"plasma_frequency_eV": 3.33, "rms_fermi_velocity_1e5_m_per_s": 4.27, "resistivity_times_mean_free_path_1e-16_ohm_m2": 20.0, "lowest_plasma_frequency_eV": 2.94, "highest_plasma_frequency_eV": 3.66, "resistivity_times_mean_free_path_along_best_axis_1e-16_ohm_m2": 17.1, "resistivity_times_mean_free_path_along_worst_axis_1e-16_ohm_m2": 24.8}, "ground_state": {"method": "r²SCAN", "program": "dft", "energy_above_hull_meV_per_atom": 71, "magnetic_order": "none"}, "notes_on_the_results": {"notes": ["The plasma frequency is 3.66 eV along c, 3.36 along b and 2.94 along a, with a root mean square of 3.33. On their own k-mesh, these sums have 0.37 states per eV and atom at the Fermi level.", "The resistivity times λ is 17.1 × 10⁻¹⁶ Ω m² along c, 19.5 along b and 24.8 along a, with a harmonic mean of 20.0."]}, "run_times": {"this_property": ["r²SCAN single point with band energies (8 atoms, 336 k-points, bands at 112 k-points): 16 s on 4 vCPUs (AMD EPYC).", "r²SCAN single point with band energies, 4 runs (8 atoms, 336 k-points): from 8 s (bands at 275 k-points) to 10 s (bands at 686 k-points) on 16 vCPUs (AMD EPYC), summing to 36 s.", "BoltzTraP2, band interpolation and Boltzmann transport, 3 runs (8 atoms, 4 bands): from 4 s (112 irreducible k-points) to 6 s (686 irreducible k-points) on 4 vCPUs (AMD EPYC), summing to 14 s.", "Together these used 12 vCPU-minutes."]}}